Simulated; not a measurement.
{"material": "amorphous Be₀.₇Mg₀.₃O₀.₇₃N₀.₁₈ on InAs", "family": "amorphous insulators on silicon, germanium and other cubic channels", "design": {"channel": "InAs", "host": "Be", "guest": "Mg", "share": 0.3, "nitrogen": 0.2}, "what": "one periodic stack of amorphous Be₀.₇Mg₀.₃O₀.₇₃N₀.₁₈ and InAs(001), with two interfaces", "formula": "Be84In48Mg36As40N24O96", "method": "A stack is periodic, with two abrupt interfaces on InAs(001), and has no native oxide, interlayer, hydrogen or fixed charge. Both of the channel's faces end in In. The insulator has just enough extra anions to take the electrons of the faces' cut bonds. The insulator was melted and quenched between the faces by the learned potential PET-MAD, with every mass set to 25 u, under restraints that keep the channel whole, its back bonds free of anions, the anions apart and the film unpolarised. Then r²SCAN relaxed it for up to about eight steps at one k-point, with the channel's inner planes held, and lined up the two sides by the potentials at their atoms. The insulator's edges are medians over 6 cells of the glass alone, which PET-MAD quenched and r²SCAN relaxed. They are from PBE0 with 1/ε∞ of exact exchange, in one snapshot of PET-MAD's zero-point and 300 K vibrations. The channel's edges are HSE06's at r²SCAN's lattice, with the valence edge raised as spin–orbit coupling raises r²SCAN's. The code is our DFT code, but for the channel's lattice and spin–orbit shift and the glass's ε∞, which are VASP's.", "check_against_measurements": {"summary": "This method failed its check, against internal photoemission from one group on 12 channels and photoemission from seven groups on silicon. Between channels, a change in the insulator's conduction edge over the channel's valence edge was 0.68 eV off (root mean square), where 0.5 was allowed and predicting no change gives 0.70. A change of insulator was 0.69 eV off for electrons, against 0.64, and 0.87 for holes, against 0.92. Without silica, both were about twice as far off as predicting no change. Against internal photoemission, the conduction edges of insulators other than silica lay 0.5 eV too low on silicon, on average, and 0.5 eV too high on germanium. Barriers for holes were 0.7 eV too high on average, and Al₂O₃'s and HfO₂'s on silicon 0.9 to 2.3 eV too high. Nine of the alloy channels weren't compared, SiGe among them. The channel's gap, which the barrier for electrons subtracts, is unchecked, as are the density, the permittivity and the bonds.", "properties": {}}, "caveats": ["The potential feels no long-range field, and it sets where the ions near the interface end up, and so the interface's dipole. Melting eight pairs again in r²SCAN moved their mean barriers by up to 0.7 eV, and the standard errors leave that out.", "A stack has a gap if r²SCAN gives it over 0.3 eV at its one k-point. The others are averaged in, and the mean is unsound if they are the majority.", "By our own rule, a cell is partly crystallised if its cations' strongest Bragg peak is over half a perfect crystal's. Glassy ones have 0.15 to 0.4 of it, and some lie between.", "The hybrid's gaps of these glasses can miss those of real films by about 2 eV either way. Silica's is 9.9 eV against a measured 8.9 (Afanas'ev and Stesmans, 2000)."], "this_stack": {"electron_barrier_ev": 3.386, "hole_barrier_ev": 2.204, "r2scan_gap_at_one_k_point_ev": 1.216}, "mean_of_all_stacks": {"electron_barrier_ev": 3.665, "hole_barrier_ev": 1.927, "percent_with_a_gap": 80.0}, "partly_crystallised": false, "strongest_bragg_peak_of_the_cations": 0.113, "mean_atom_of_the_channel_faces": {"bonds_to_insulator_anions": 2.125, "bonds_to_insulator_cations": 0.562, "bonds_along_the_face": 0.125, "share_with_under_four_bonds": 0.0}, "largest_force_left_ev_angstrom": 0.112, "quench_ps": 14.4, "structure_from_learned_potential": {"lattice_angstrom": [[12.219, 0.0, 0.0], [0.0, 12.219, 0.0], [0.0, 0.0, 33.334]], "sites_fractional": [["In", 0.0242, 0.0065, 0.4573], ["In", 0.2113, 0.1991, 0.4718], ["In", 0.9806, 0.5033, 0.4542], ["In", 0.3157, 0.7722, 0.4654], ["In", 0.4965, 0.0164, 0.4565], ["In", 0.7508, 0.229, 0.464], ["In", 0.5129, 0.5181, 0.4508], ["In", 0.7815, 0.8061, 0.4483], ["As", 0.1227, 0.3653, 0.4206], ["As", 0.3587, 0.1329, 0.4145], ["As", 0.1476, 0.8652, 0.4177], ["As", 0.3825, 0.6373, 0.4081], ["As", 0.6404, 0.3749, 0.4159], ["As", 0.8884, 0.1312, 0.4143], ["As", 0.6262, 0.8984, 0.4074], ["As", 0.8768, 0.6421, 0.409], ["In", 0.006, 0.2573, 0.3668], ["In", 0.2517, 0.9993, 0.367], ["In", 0.0136, 0.7583, 0.3662], ["In", 0.2463, 0.4958, 0.3689], ["In", 0.5011, 0.2534, 0.369], ["In", 0.7613, 0.0128, 0.3648], ["In", 0.5115, 0.761, 0.364], ["In", 0.7528, 0.5041, 0.3662], ["As", 0.125, 0.125, 0.3207], ["As", 0.375, 0.375, 0.3207], ["As", 0.125, 0.625, 0.3207], ["As", 0.375, 0.875, 0.3207], ["As", 0.625, 0.125, 0.3207], ["As", 0.875, 0.375, 0.3207], ["As", 0.625, 0.625, 0.3207], ["As", 0.875, 0.875, 0.3207], ["In", 0.0, 0.0, 0.2749], ["In", 0.25, 0.25, 0.2749], ["In", 0.0, 0.5, 0.2749], ["In", 0.25, 0.75, 0.2749], ["In", 0.5, 0.0, 0.2749], ["In", 0.75, 0.25, 0.2749], ["In", 0.5, 0.5, 0.2749], ["In", 0.75, 0.75, 0.2749], ["As", 0.125, 0.375, 0.2291], ["As", 0.375, 0.125, 0.2291], ["As", 0.125, 0.875, 0.2291], ["As", 0.375, 0.625, 0.2291], ["As", 0.625, 0.375, 0.2291], ["As", 0.875, 0.125, 0.2291], ["As", 0.625, 0.875, 0.2291], ["As", 0.875, 0.625, 0.2291], ["In", 0.0, 0.25, 0.1833], ["In", 0.25, 0.0, 0.1833], ["In", 0.0, 0.75, 0.1833], ["In", 0.25, 0.5, 0.1833], ["In", 0.5, 0.25, 0.1833], ["In", 0.75, 0.0, 0.1833], ["In", 0.5, 0.75, 0.1833], ["In", 0.75, 0.5, 0.1833], ["As", 0.125, 0.125, 0.1375], ["As", 0.375, 0.375, 0.1375], ["As", 0.125, 0.625, 0.1375], ["As", 0.375, 0.875, 0.1375], ["As", 0.625, 0.125, 0.1375], ["As", 0.875, 0.375, 0.1375], ["As", 0.625, 0.625, 0.1375], ["As", 0.875, 0.875, 0.1375], ["In", 0.9931, 0.0091, 0.0925], ["In", 0.247, 0.2529, 0.0936], ["In", 0.9923, 0.5115, 0.0924], ["In", 0.2517, 0.7505, 0.0906], ["In", 0.5035, 0.9952, 0.0906], ["In", 0.7423, 0.258, 0.091], ["In", 0.5003, 0.5017, 0.09], ["In", 0.7494, 0.7526, 0.0922], ["As", 0.1263, 0.3869, 0.0495], ["As", 0.3684, 0.1247, 0.047], ["As", 0.1149, 0.878, 0.0495], ["As", 0.3887, 0.6353, 0.041], ["As", 0.6333, 0.3871, 0.0399], ["As", 0.8815, 0.1506, 0.0455], ["As", 0.6443, 0.8876, 0.0421], ["As", 0.8755, 0.6383, 0.0451], ["In", 0.9985, 0.2872, 0.9979], ["In", 0.2182, 0.0209, 0.0051], ["In", 0.9787, 0.7849, 0.9967], ["In", 0.2553, 0.4983, 0.0028], ["In", 0.4804, 0.2686, 0.0062], ["In", 0.7836, 0.0151, 0.9971], ["In", 0.5676, 0.7273, 0.9984], ["In", 0.7942, 0.5001, 0.9916], ["Mg", 0.2413, 0.3332, 0.6538], ["Mg", 0.2427, 0.2356, 0.944], ["Be", 0.8831, 0.9043, 0.9217], ["Mg", 0.7676, 0.6271, 0.5254], ["N", 0.7244, 0.2521, 0.5246], ["Be", 0.044, 0.1749, 0.8058], ["Be", 0.6223, 0.6376, 0.9276], ["Mg", 0.8942, 0.5502, 0.7486], ["Mg", 0.6463, 0.9606, 0.7937], ["N", 0.4671, 0.5132, 0.7316], ["Be", 0.1263, 0.2363, 0.6037], ["O", 0.3971, 0.07, 0.5221], ["O", 0.4448, 0.0349, 0.7182], ["O", 0.7172, 0.154, 0.6737], ["O", 0.3993, 0.2006, 0.5866], ["O", 0.8954, 0.9062, 0.4779], ["O", 0.513, 0.1732, 0.9555], ["O", 0.1142, 0.723, 0.545], ["O", 0.4082, 0.4615, 0.4949], ["O", 0.1356, 0.6851, 0.6653], ["Be", 0.0389, 0.7738, 0.6543], ["Be", 0.9799, 0.6919, 0.9156], ["Be", 0.184, 0.0772, 0.7456], ["O", 0.0775, 0.5397, 0.5056], ["O", 0.7751, 0.6869, 0.6345], ["Mg", 0.6336, 0.3703, 0.55], ["Be", 0.1587, 0.136, 0.674], ["Mg", 0.1992, 0.074, 0.8762], ["Mg", 0.3277, 0.9052, 0.9262], ["O", 0.5902, 0.331, 0.6082], ["Mg", 0.6161, 0.677, 0.8346], ["Be", 0.3151, 0.3818, 0.8719], ["Be", 0.1731, 0.7863, 0.9395], ["Be", 0.3871, 0.4346, 0.9409], ["Be", 0.8942, 0.416, 0.6637], ["Be", 0.9912, 0.1229, 0.8717], ["N", 0.2411, 0.5646, 0.7825], ["O", 0.8371, 0.98, 0.6483], ["O", 0.931, 0.6182, 0.8819], ["Mg", 0.4402, 0.2202, 0.8933], ["Be", 0.8818, 0.7359, 0.8659], ["Be", 0.0254, 0.6246, 0.6862], ["Be", 0.5687, 0.0053, 0.7268], ["N", 0.9107, 0.9311, 0.9681], ["N", 0.729, 0.5186, 0.7295], ["N", 0.991, 0.9134, 0.7432], ["O", 0.0436, 0.0184, 0.8908], ["Be", 0.4054, 0.3447, 0.5073], ["O", 0.1647, 0.3663, 0.8127], ["N", 0.0286, 0.411, 0.8702], ["O", 0.1721, 0.7624, 0.7534], ["Be", 0.5674, 0.75, 0.4971], ["O", 0.1525, 0.4903, 0.942], ["Be", 0.2552, 0.8274, 0.8575], ["Be", 0.9308, 0.7897, 0.7338], ["O", 0.3866, 0.8542, 0.8727], ["Be", 0.4639, 0.2929, 0.6106], ["O", 0.7562, 0.7753, 0.8513], ["O", 0.6745, 0.6045, 0.9686], ["N", 0.851, 0.7106, 0.7677], ["Mg", 0.2561, 0.9245, 0.6306], ["N", 0.9346, 0.3511, 0.7064], ["O", 0.6918, 0.7489, 0.4967], ["O", 0.0447, 0.1668, 0.5793], ["N", 0.3523, 0.628, 0.668], ["Mg", 0.5081, 0.3851, 0.6879], ["Be", 0.8789, 0.2191, 0.7941], ["Be", 0.3218, 0.6074, 0.8292], ["Be", 0.0372, 0.5371, 0.9567], ["Be", 0.8115, 0.0922, 0.9102], ["O", 0.6319, 0.5749, 0.8868], ["Be", 0.1008, 0.0687, 0.5564], ["Be", 0.4626, 0.8256, 0.5978], ["Be", 0.5374, 0.8708, 0.9242], ["Mg", 0.0601, 0.2784, 0.7385], ["Be", 0.3965, 0.5727, 0.5188], ["O", 0.137, 0.1681, 0.7712], ["Be", 0.2334, 0.6248, 0.6453], ["Mg", 0.9812, 0.9822, 0.6848], ["O", 0.3054, 0.2721, 0.5148], ["Be", 0.6606, 0.171, 0.7862], ["O", 0.9319, 0.8039, 0.9027], ["Be", 0.9478, 0.6728, 0.8005], ["N", 0.5215, 0.8889, 0.5626], ["O", 0.4292, 0.5796, 0.5666], ["O", 0.345, 0.3616, 0.9766], ["N", 0.1409, 0.0595, 0.5037], ["O", 0.2698, 0.5148, 0.8601], ["Be", 0.4667, 0.6302, 0.7557], ["Be", 0.1045, 0.569, 0.7712], ["N", 0.5707, 0.5306, 0.6589], ["Be", 0.2156, 0.4795, 0.8182], ["Be", 0.6209, 0.1514, 0.9321], ["Be", 0.0497, 0.4456, 0.6992], ["Mg", 0.7711, 0.3543, 0.7353], ["O", 0.2096, 0.3254, 0.8942], ["Mg", 0.2988, 0.4686, 0.7356], ["Be", 0.933, 0.1931, 0.5971], ["O", 0.2276, 0.0366, 0.5741], ["O", 0.218, 0.9627, 0.7627], ["Be", 0.6082, 0.0615, 0.8601], ["O", 0.8091, 0.9295, 0.7964], ["O", 0.765, 0.9255, 0.5753], ["O", 0.2875, 0.7369, 0.8253], ["O", 0.2973, 0.7427, 0.9459], ["O", 0.5762, 0.882, 0.748], ["O", 0.3974, 0.3633, 0.6427], ["Be", 0.6402, 0.9518, 0.5614], ["O", 0.598, 0.2844, 0.7204], ["O", 0.0237, 0.9488, 0.5628], ["O", 0.7606, 0.2578, 0.785], ["Be", 0.7334, 0.0296, 0.6695], ["O", 0.0924, 0.9147, 0.6457], ["Be", 0.6491, 0.8525, 0.7104], ["O", 0.9775, 0.2986, 0.7931], ["Be", 0.8369, 0.8044, 0.8054], ["Mg", 0.4789, 0.5134, 0.8786], ["O", 0.3316, 0.8523, 0.6812], ["O", 0.2429, 0.1057, 0.7062], ["O", 0.5946, 0.1674, 0.8864], ["O", 0.4771, 0.8427, 0.4842], ["Be", 0.6394, 0.4621, 0.6202], ["Be", 0.3846, 0.7566, 0.651], ["O", 0.9925, 0.7755, 0.6087], ["Be", 0.5519, 0.5849, 0.5526], ["O", 0.3836, 0.2513, 0.7377], ["Be", 0.1248, 0.4188, 0.9039], ["O", 0.9668, 0.5635, 0.5754], ["O", 0.9134, 0.269, 0.6331], ["Be", 0.4317, 0.8866, 0.5265], ["Be", 0.9922, 0.6989, 0.5682], ["Be", 0.4963, 0.9071, 0.8526], ["Mg", 0.3899, 0.5178, 0.6188], ["O", 0.876, 0.7358, 0.5489], ["Mg", 0.2754, 0.246, 0.7938], ["Be", 0.8192, 0.7221, 0.6768], ["O", 0.1171, 0.1577, 0.9734], ["Be", 0.2526, 0.9982, 0.8061], ["Mg", 0.1403, 0.8766, 0.5306], ["Mg", 0.2517, 0.7238, 0.7053], ["Be", 0.8128, 0.0157, 0.6044], ["Be", 0.3626, 0.136, 0.7182], ["O", 0.2983, 0.8816, 0.5202], ["Be", 0.155, 0.6301, 0.5162], ["Be", 0.6036, 0.5417, 0.7463], ["N", 0.5367, 0.2217, 0.7988], ["N", 0.9438, 0.7371, 0.6887], ["Mg", 0.8826, 0.8897, 0.5339], ["Be", 0.7242, 0.8827, 0.8756], ["O", 0.7097, 0.7478, 0.7026], ["O", 0.5044, 0.2765, 0.5243], ["O", 0.6111, 0.1241, 0.4751], ["O", 0.4688, 0.9542, 0.9478], ["O", 0.8216, 0.1326, 0.5878], ["O", 0.9565, 0.7773, 0.8278], ["Be", 0.3947, 0.1998, 0.5374], ["Be", 0.4082, 0.6857, 0.9406], ["O", 0.1385, 0.3544, 0.6109], ["Be", 0.1154, 0.8753, 0.7542], ["Mg", 0.0531, 0.8712, 0.8645], ["O", 0.4177, 0.3765, 0.9033], ["Mg", 0.7463, 0.2713, 0.6332], ["Be", 0.3052, 0.1173, 0.6071], ["Be", 0.2605, 0.7052, 0.7804], ["Mg", 0.4693, 0.9478, 0.6651], ["O", 0.8086, 0.9708, 0.8915], ["O", 0.2842, 0.6444, 0.5103], ["Be", 0.2787, 0.0188, 0.529], ["Be", 0.0279, 0.405, 0.8149], ["O", 0.446, 0.6283, 0.8413], ["O", 0.2279, 0.5671, 0.6056], ["Be", 0.6547, 0.1743, 0.712], ["N", 0.7665, 0.4374, 0.6466], ["Be", 0.0384, 0.8927, 0.6042], ["O", 0.1719, 0.3837, 0.7059], ["Mg", 0.8194, 0.5509, 0.6053], ["O", 0.8695, 0.5141, 0.5032], ["Be", 0.4154, 0.755, 0.8402], ["O", 0.731, 0.1101, 0.9465], ["Be", 0.4324, 0.0728, 0.9433], ["Be", 0.7244, 0.6694, 0.7465], ["O", 0.7064, 0.0905, 0.8285], ["Mg", 0.3554, 0.9008, 0.7368], ["O", 0.5755, 0.4066, 0.8445], ["Mg", 0.2798, 0.6846, 0.5694], ["O", 0.5156, 0.0195, 0.83], ["Be", 0.7346, 0.1538, 0.555], ["O", 0.5245, 0.8139, 0.8203], ["O", 0.3882, 0.5591, 0.9347], ["N", 0.9375, 0.4288, 0.963], ["Mg", 0.684, 0.2703, 0.8469], ["N", 0.5969, 0.66, 0.7701], ["Mg", 0.2311, 0.6164, 0.9105], ["O", 0.3949, 0.7416, 0.756], ["O", 0.2007, 0.9396, 0.8416], ["O", 0.6264, 0.0823, 0.5573], ["O", 0.0943, 0.1857, 0.8507], ["O", 0.3293, 0.0981, 0.8089], ["Mg", 0.0823, 0.4962, 0.608], ["Mg", 0.4743, 0.0507, 0.5766], ["Be", 0.9583, 0.2469, 0.6752], ["N", 0.0014, 0.5467, 0.8046], ["Be", 0.4549, 0.1164, 0.8107], ["O", 0.0366, 0.1482, 0.6871], ["O", 0.211, 0.1749, 0.6344], ["Be", 0.969, 0.5318, 0.5304], ["Be", 0.1221, 0.3109, 0.8567], ["Be", 0.6971, 0.5015, 0.6811], ["O", 0.51, 0.7973, 0.6409], ["O", 0.649, 0.088, 0.7481], ["O", 0.8955, 0.1781, 0.8961], ["Be", 0.9257, 0.9826, 0.7767], ["O", 0.3358, 0.7952, 0.6053], ["O", 0.5214, 0.6315, 0.5055], ["Mg", 0.8312, 0.7973, 0.6019], ["O", 0.0514, 0.5563, 0.7276], ["Be", 0.8226, 0.0397, 0.8224], ["N", 0.3248, 0.1073, 0.9176], ["Be", 0.5045, 0.2564, 0.7535], ["Be", 0.6008, 0.1866, 0.5161], ["O", 0.1694, 0.7751, 0.8904], ["N", 0.5323, 0.7393, 0.9362], ["O", 0.7593, 0.3791, 0.8798], ["Be", 0.6709, 0.459, 0.8713], ["Be", 0.4936, 0.3287, 0.8236], ["Be", 0.5283, 0.7783, 0.7739], ["Mg", 0.0463, 0.0214, 0.9481], ["O", 0.3849, 0.0262, 0.6266], ["O", 0.9957, 0.5079, 0.6591], ["O", 0.3706, 0.3198, 0.8353], ["O", 0.6032, 0.9209, 0.8848], ["Be", 0.4627, 0.5717, 0.6864], ["N", 0.0529, 0.6745, 0.9553], ["Mg", 0.8977, 0.3484, 0.9032], ["O", 0.1775, 0.9192, 0.9537], ["N", 0.6644, 0.5336, 0.5697], ["Be", 0.985, 0.5321, 0.8548], ["Mg", 0.6224, 0.6883, 0.6496], ["O", 0.6325, 0.9594, 0.6846], ["N", 0.931, 0.0963, 0.8054]]}, "structure_after_r2scan": {"lattice_angstrom": [[12.219, 0.0, 0.0], [0.0, 12.219, 0.0], [0.0, 0.0, 33.334]], "sites_fractional": [["In", 0.0142, 0.9933, 0.458], ["In", 0.2016, 0.1801, 0.4734], ["In", 0.9741, 0.4867, 0.4532], ["In", 0.3061, 0.7595, 0.4687], ["In", 0.5003, 0.9958, 0.4515], ["In", 0.7395, 0.217, 0.4672], ["In", 0.5055, 0.507, 0.4532], ["In", 0.7734, 0.7903, 0.449], ["As", 0.1215, 0.3544, 0.4207], ["As", 0.3573, 0.1238, 0.4161], ["As", 0.1425, 0.8582, 0.4175], ["As", 0.3757, 0.6285, 0.4101], ["As", 0.6369, 0.3683, 0.4173], ["As", 0.8824, 0.1268, 0.4162], ["As", 0.6282, 0.884, 0.404], ["As", 0.8767, 0.6341, 0.4093], ["In", 0.0011, 0.2516, 0.3674], ["In", 0.2474, 0.9953, 0.3678], ["In", 0.0096, 0.7551, 0.3665], ["In", 0.2415, 0.4909, 0.3698], ["In", 0.4965, 0.2491, 0.3703], ["In", 0.7602, 0.0111, 0.3653], ["In", 0.5012, 0.7502, 0.3644], ["In", 0.7489, 0.4998, 0.3673], ["As", 0.125, 0.125, 0.3207], ["As", 0.375, 0.375, 0.3207], ["As", 0.125, 0.625, 0.3207], ["As", 0.375, 0.875, 0.3207], ["As", 0.625, 0.125, 0.3207], ["As", 0.875, 0.375, 0.3207], ["As", 0.625, 0.625, 0.3207], ["As", 0.875, 0.875, 0.3207], ["In", 0.0, 0.0, 0.2749], ["In", 0.25, 0.25, 0.2749], ["In", 0.0, 0.5, 0.2749], ["In", 0.25, 0.75, 0.2749], ["In", 0.5, 0.0, 0.2749], ["In", 0.75, 0.25, 0.2749], ["In", 0.5, 0.5, 0.2749], ["In", 0.75, 0.75, 0.2749], ["As", 0.125, 0.375, 0.2291], ["As", 0.375, 0.125, 0.2291], ["As", 0.125, 0.875, 0.2291], ["As", 0.375, 0.625, 0.2291], ["As", 0.625, 0.375, 0.2291], ["As", 0.875, 0.125, 0.2291], ["As", 0.625, 0.875, 0.2291], ["As", 0.875, 0.625, 0.2291], ["In", 0.0, 0.25, 0.1833], ["In", 0.25, 0.0, 0.1833], ["In", 0.0, 0.75, 0.1833], ["In", 0.25, 0.5, 0.1833], ["In", 0.5, 0.25, 0.1833], ["In", 0.75, 0.0, 0.1833], ["In", 0.5, 0.75, 0.1833], ["In", 0.75, 0.5, 0.1833], ["As", 0.125, 0.125, 0.1375], ["As", 0.375, 0.375, 0.1375], ["As", 0.125, 0.625, 0.1375], ["As", 0.375, 0.875, 0.1375], ["As", 0.625, 0.125, 0.1375], ["As", 0.875, 0.375, 0.1375], ["As", 0.625, 0.625, 0.1375], ["As", 0.875, 0.875, 0.1375], ["In", 0.9998, 0.0027, 0.0912], ["In", 0.2447, 0.2535, 0.0929], ["In", 0.9948, 0.5076, 0.0917], ["In", 0.2501, 0.7523, 0.0892], ["In", 0.5014, 0.9952, 0.0907], ["In", 0.7427, 0.2557, 0.0906], ["In", 0.5008, 0.4993, 0.0895], ["In", 0.7482, 0.7522, 0.0919], ["As", 0.1212, 0.3798, 0.0468], ["As", 0.3576, 0.1142, 0.0482], ["As", 0.1216, 0.8793, 0.0449], ["As", 0.3829, 0.6265, 0.0408], ["As", 0.628, 0.3793, 0.0388], ["As", 0.8766, 0.1387, 0.0464], ["As", 0.6318, 0.8766, 0.0421], ["As", 0.8686, 0.628, 0.046], ["In", 0.9849, 0.2751, 0.9981], ["In", 0.2229, 0.0224, 0.9929], ["In", 0.9757, 0.7686, 0.9985], ["In", 0.252, 0.491, 0.9991], ["In", 0.4704, 0.2555, 0.0086], ["In", 0.7746, 0.9974, 0.0003], ["In", 0.5564, 0.7125, 0.9979], ["In", 0.7854, 0.4901, 0.9912], ["Mg", 0.2204, 0.31, 0.6549], ["Mg", 0.2191, 0.2326, 0.9451], ["Be", 0.8659, 0.8818, 0.9252], ["Mg", 0.7509, 0.6047, 0.5216], ["N", 0.7117, 0.2315, 0.5278], ["Be", 0.0154, 0.1517, 0.8062], ["Be", 0.6096, 0.62, 0.9269], ["Mg", 0.8768, 0.5254, 0.7489], ["Mg", 0.6191, 0.9289, 0.797], ["N", 0.4486, 0.4901, 0.7329], ["Be", 0.1071, 0.2125, 0.6054], ["O", 0.3816, 0.0409, 0.5267], ["O", 0.4155, 0.9954, 0.7216], ["O", 0.6945, 0.1305, 0.6784], ["O", 0.3817, 0.1766, 0.5891], ["O", 0.883, 0.8957, 0.4781], ["O", 0.4989, 0.148, 0.9592], ["O", 0.0948, 0.6999, 0.5447], ["O", 0.401, 0.4397, 0.4956], ["O", 0.1105, 0.6566, 0.6616], ["Be", 0.0144, 0.7476, 0.6523], ["Be", 0.9647, 0.6719, 0.9166], ["Be", 0.1528, 0.0557, 0.7465], ["O", 0.0632, 0.5149, 0.5065], ["O", 0.7528, 0.6605, 0.6335], ["Mg", 0.6175, 0.3518, 0.5515], ["Be", 0.1347, 0.1075, 0.6743], ["Mg", 0.1816, 0.0573, 0.8787], ["Mg", 0.3099, 0.8659, 0.9287], ["O", 0.5698, 0.307, 0.61], ["Mg", 0.6008, 0.657, 0.8367], ["Be", 0.2925, 0.3644, 0.8693], ["Be", 0.1508, 0.7551, 0.9402], ["Be", 0.375, 0.4076, 0.9386], ["Be", 0.8768, 0.3828, 0.6631], ["Be", 0.973, 0.1038, 0.8766], ["N", 0.2226, 0.5435, 0.7829], ["O", 0.8123, 0.9571, 0.6514], ["O", 0.9126, 0.5987, 0.8835], ["Mg", 0.4276, 0.1923, 0.9047], ["Be", 0.857, 0.7177, 0.8684], ["Be", 0.0026, 0.5981, 0.685], ["Be", 0.5412, 0.9741, 0.7299], ["N", 0.8981, 0.9096, 0.9712], ["N", 0.7107, 0.4923, 0.7308], ["N", 0.9731, 0.8868, 0.7444], ["O", 0.0242, 0.9984, 0.8937], ["Be", 0.3957, 0.3221, 0.5088], ["O", 0.1348, 0.3443, 0.8093], ["N", 0.0072, 0.3892, 0.8701], ["O", 0.1693, 0.754, 0.7518], ["Be", 0.5495, 0.741, 0.4974], ["O", 0.1392, 0.4664, 0.94], ["Be", 0.2335, 0.8039, 0.8583], ["Be", 0.9134, 0.7628, 0.7328], ["O", 0.3661, 0.8289, 0.8743], ["Be", 0.4438, 0.2692, 0.6132], ["O", 0.7296, 0.7502, 0.8613], ["O", 0.6688, 0.5969, 0.9679], ["N", 0.8342, 0.6863, 0.7668], ["Mg", 0.2344, 0.8985, 0.6308], ["N", 0.9187, 0.3283, 0.7093], ["O", 0.6737, 0.7296, 0.4935], ["O", 0.0224, 0.144, 0.582], ["N", 0.3266, 0.5981, 0.6695], ["Mg", 0.485, 0.3618, 0.6915], ["Be", 0.85, 0.1967, 0.7956], ["Be", 0.293, 0.5871, 0.8297], ["Be", 0.0258, 0.5159, 0.9565], ["Be", 0.7932, 0.0706, 0.9136], ["O", 0.6114, 0.5511, 0.8875], ["Be", 0.0813, 0.0472, 0.5588], ["Be", 0.4438, 0.802, 0.5985], ["Be", 0.5185, 0.8495, 0.9252], ["Mg", 0.0433, 0.2796, 0.747], ["Be", 0.38, 0.5523, 0.5189], ["O", 0.1094, 0.1496, 0.7713], ["Be", 0.2115, 0.5954, 0.6437], ["Mg", 0.9593, 0.9544, 0.685], ["O", 0.2949, 0.25, 0.5167], ["Be", 0.63, 0.1433, 0.7895], ["O", 0.9171, 0.7845, 0.9047], ["Be", 0.9243, 0.6474, 0.8025], ["N", 0.5051, 0.8707, 0.5646], ["O", 0.4137, 0.5561, 0.5667], ["O", 0.3344, 0.3421, 0.9755], ["N", 0.1269, 0.0438, 0.5056], ["O", 0.2453, 0.4939, 0.8614], ["Be", 0.4502, 0.6038, 0.7585], ["Be", 0.0852, 0.5412, 0.7735], ["N", 0.5491, 0.5041, 0.6601], ["Be", 0.2249, 0.4358, 0.8141], ["Be", 0.6068, 0.1261, 0.9355], ["Be", 0.0308, 0.4238, 0.6989], ["Mg", 0.7554, 0.3295, 0.7385], ["O", 0.1906, 0.3008, 0.8905], ["Mg", 0.2766, 0.4648, 0.7318], ["Be", 0.9138, 0.1732, 0.6017], ["O", 0.2065, 0.0136, 0.5763], ["O", 0.1945, 0.95, 0.7683], ["Be", 0.5837, 0.0346, 0.8627], ["O", 0.7853, 0.9045, 0.7952], ["O", 0.7493, 0.9071, 0.5759], ["O", 0.2661, 0.7184, 0.8247], ["O", 0.2798, 0.7083, 0.9466], ["O", 0.5605, 0.8525, 0.7497], ["O", 0.3773, 0.3392, 0.6448], ["Be", 0.6233, 0.9329, 0.5629], ["O", 0.5638, 0.2549, 0.7234], ["O", 0.0066, 0.9276, 0.5629], ["O", 0.7302, 0.2315, 0.787], ["Be", 0.7093, 0.006, 0.6729], ["O", 0.0701, 0.8857, 0.6452], ["Be", 0.63, 0.8263, 0.7116], ["O", 0.9456, 0.2792, 0.7966], ["Be", 0.8327, 0.7875, 0.799], ["Mg", 0.4587, 0.4921, 0.8773], ["O", 0.3057, 0.8227, 0.6812], ["O", 0.2148, 0.0699, 0.7067], ["O", 0.5758, 0.1406, 0.89], ["O", 0.4649, 0.8399, 0.4847], ["Be", 0.617, 0.4239, 0.6276], ["Be", 0.3616, 0.7294, 0.6515], ["O", 0.966, 0.7524, 0.6071], ["Be", 0.5356, 0.5668, 0.5512], ["O", 0.3545, 0.2061, 0.742], ["Be", 0.1093, 0.4001, 0.9007], ["O", 0.9437, 0.5399, 0.5743], ["O", 0.8969, 0.2531, 0.6371], ["Be", 0.4161, 0.8948, 0.5269], ["Be", 0.9708, 0.6757, 0.5666], ["Be", 0.473, 0.8837, 0.8544], ["Mg", 0.3738, 0.4931, 0.6192], ["O", 0.8584, 0.716, 0.5448], ["Mg", 0.251, 0.2253, 0.7918], ["Be", 0.7976, 0.6974, 0.6756], ["O", 0.0953, 0.1477, 0.9714], ["Be", 0.227, 0.9845, 0.8114], ["Mg", 0.1236, 0.8531, 0.532], ["Mg", 0.2176, 0.6986, 0.7019], ["Be", 0.7919, 0.9931, 0.6078], ["Be", 0.3346, 0.0961, 0.7201], ["O", 0.2799, 0.863, 0.5212], ["Be", 0.139, 0.6072, 0.5166], ["Be", 0.5861, 0.5164, 0.7481], ["N", 0.5056, 0.2008, 0.804], ["N", 0.9228, 0.7123, 0.6876], ["Mg", 0.8678, 0.8736, 0.5339], ["Be", 0.7023, 0.8606, 0.8814], ["O", 0.6894, 0.7208, 0.7024], ["O", 0.4912, 0.2502, 0.5262], ["O", 0.6046, 0.1053, 0.4764], ["O", 0.4473, 0.9273, 0.9508], ["O", 0.7992, 0.1143, 0.594], ["O", 0.9308, 0.7565, 0.8289], ["Be", 0.3817, 0.1749, 0.5398], ["Be", 0.3947, 0.6579, 0.9408], ["O", 0.1191, 0.331, 0.6112], ["Be", 0.0985, 0.858, 0.757], ["Mg", 0.034, 0.8501, 0.8671], ["O", 0.3947, 0.3467, 0.8995], ["Mg", 0.7279, 0.2415, 0.6363], ["Be", 0.2854, 0.0934, 0.6096], ["Be", 0.2498, 0.6837, 0.7792], ["Mg", 0.4441, 0.917, 0.6681], ["O", 0.7859, 0.9476, 0.8978], ["O", 0.2673, 0.6222, 0.5102], ["Be", 0.258, 0.9989, 0.5314], ["Be", 0.0025, 0.3862, 0.8167], ["O", 0.4202, 0.6072, 0.842], ["O", 0.2101, 0.5402, 0.6038], ["Be", 0.6259, 0.1487, 0.7157], ["N", 0.745, 0.4096, 0.6479], ["Be", 0.0153, 0.8681, 0.6039], ["O", 0.1542, 0.3662, 0.7064], ["Mg", 0.7909, 0.5222, 0.6035], ["O", 0.8566, 0.4924, 0.4996], ["Be", 0.3942, 0.7322, 0.8401], ["O", 0.7172, 0.0925, 0.9508], ["Be", 0.4153, 0.0464, 0.9509], ["Be", 0.7056, 0.6442, 0.7471], ["O", 0.6793, 0.0603, 0.8297], ["Mg", 0.3167, 0.8655, 0.7389], ["O", 0.553, 0.3883, 0.8441], ["Mg", 0.2651, 0.659, 0.5694], ["O", 0.4848, 0.9976, 0.833], ["Be", 0.7194, 0.1339, 0.5586], ["O", 0.5067, 0.7926, 0.8218], ["O", 0.381, 0.5308, 0.9342], ["N", 0.9246, 0.414, 0.9628], ["Mg", 0.6515, 0.2488, 0.848], ["N", 0.5808, 0.6339, 0.7725], ["Mg", 0.2119, 0.594, 0.9082], ["O", 0.3813, 0.7152, 0.7586], ["O", 0.1797, 0.9182, 0.8457], ["O", 0.6102, 0.0639, 0.5588], ["O", 0.0669, 0.1624, 0.851], ["O", 0.2949, 0.0904, 0.8222], ["Mg", 0.0612, 0.4724, 0.6073], ["Mg", 0.4603, 0.0303, 0.5819], ["Be", 0.9422, 0.2206, 0.6794], ["N", 0.9773, 0.5241, 0.8054], ["Be", 0.4236, 0.0982, 0.8176], ["O", 0.0117, 0.1142, 0.6847], ["O", 0.1912, 0.1521, 0.6361], ["Be", 0.9512, 0.5074, 0.5295], ["Be", 0.0961, 0.2875, 0.855], ["Be", 0.6796, 0.4755, 0.6832], ["O", 0.4872, 0.7685, 0.6422], ["O", 0.6147, 0.0627, 0.7514], ["O", 0.8755, 0.1573, 0.8988], ["Be", 0.9045, 0.9617, 0.7755], ["O", 0.3164, 0.7697, 0.6056], ["O", 0.4979, 0.623, 0.5053], ["Mg", 0.8048, 0.767, 0.5982], ["O", 0.0342, 0.5356, 0.7281], ["Be", 0.7957, 0.0172, 0.819], ["N", 0.2999, 0.0876, 0.9301], ["Be", 0.4739, 0.2227, 0.7567], ["Be", 0.5886, 0.1621, 0.5187], ["O", 0.1507, 0.7469, 0.8906], ["N", 0.5156, 0.7182, 0.936], ["O", 0.734, 0.3531, 0.8812], ["Be", 0.649, 0.4364, 0.8719], ["Be", 0.4652, 0.3203, 0.8215], ["Be", 0.5099, 0.752, 0.7751], ["Mg", 0.0293, 0.9988, 0.9508], ["O", 0.3639, 0.0015, 0.6294], ["O", 0.9763, 0.4809, 0.6591], ["O", 0.3364, 0.3436, 0.8233], ["O", 0.5802, 0.9038, 0.8868], ["Be", 0.4418, 0.5477, 0.6879], ["N", 0.043, 0.6544, 0.9557], ["Mg", 0.8761, 0.3274, 0.9032], ["O", 0.1596, 0.8905, 0.9523], ["N", 0.6512, 0.5166, 0.5637], ["Be", 0.9641, 0.5119, 0.8561], ["Mg", 0.6016, 0.6614, 0.6505], ["O", 0.6081, 0.9345, 0.6867], ["N", 0.9036, 0.074, 0.8027]]}, "definitions": "The barrier for holes is the channel's valence edge less the insulator's, and that for electrons is the insulator's conduction edge less the channel's. By our own rule, the glass's valence edge passes over one filled level for every 20 anions, which in oxides usually puts it 0.2 to 0.7 eV under the highest, and with nitrogen can put it further. Its conduction edge passes over up to as many empty levels that are spread over fewer than ten atoms.", "run_times": ["r²SCAN and HSE06 on the channel's crystal in our DFT code (8 atoms): 52 s on 16 vCPUs (AMD EPYC).", "melt, quench and vibrations of the glass with PET-MAD, 6 runs (147 atoms): 3,899 to 4,101 s each on 4 vCPUs (AMD EPYC).", "r²SCAN relaxation of the glass in our DFT code, 6 runs (147 atoms): 151 to 404 s each on 16 vCPUs (AMD EPYC, Intel Xeon).", "levels of the glass in our DFT code, once with HSE06 and twice with dielectric-dependent PBE0, 6 runs (147 atoms): 211 to 841 s each on 16 vCPUs (AMD EPYC, Intel Xeon).", "melt and quench of the insulator on the channel with PET-MAD, 10 runs (328 atoms): 1,598 to 2,712 s each on 16 vCPUs (AMD EPYC).", "r²SCAN relaxation of the stack in our DFT code, 10 runs (328 atoms): 395 to 664 s each on 16 vCPUs (AMD EPYC, Intel Xeon)."]}